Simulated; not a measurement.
{"formula": "Y3RuSn2", "space_group": "Pnma", "property": "plasma frequency and Fermi velocity", "method": {"name": "r²SCAN", "program": "The DFT code and BoltzTraP2 26.3.1", "known_error": "In our tests on 28 metals, its plasma frequencies missed the measured ones by 13% in the median and were mostly too high, most of all in the magnets Fe and FeSn, at 1.7 and 2.6 times the measured."}, "notes": ["BoltzTraP2 interpolated the bands from 1092 irreducible k-points. The sums over the Fermi surface are at 300 K, without spin–orbit coupling. The plasma frequency is Drude's, unscreened. All electrons are taken to have one mean free path λ, which isn't calculated. Correlations that make electrons heavier are left out."], "values": {"plasma_frequency_eV": 1.56, "rms_fermi_velocity_1e5_m_per_s": 1.92, "resistivity_times_mean_free_path_1e-16_ohm_m2": 44.0, "lowest_plasma_frequency_eV": 1.01, "highest_plasma_frequency_eV": 2.22, "resistivity_times_mean_free_path_along_best_axis_1e-16_ohm_m2": 24.4, "resistivity_times_mean_free_path_along_worst_axis_1e-16_ohm_m2": 82.7}, "structure": {"cell": {"a": 12.387, "b": 4.357, "c": 11.61}, "sites": [["Y", "4c", 0.0547, 0.25, 0.1307], ["Y", "4c", 0.2423, 0.25, 0.7888], ["Y", "4c", 0.3791, 0.25, 0.0464], ["Ru", "4c", 0.1278, 0.25, 0.3682], ["Sn", "4c", 0.0018, 0.25, 0.6906], ["Sn", "4c", 0.3118, 0.25, 0.4948]], "relaxed_in": "r²SCAN", "starting_structure": "a calculated one from the Alexandria database"}, "ground_state": {"method": "r²SCAN", "program": "dft", "energy_above_hull_meV_per_atom": 34, "magnetic_order": "none"}, "notes_on_the_results": {"notes": ["The plasma frequency is 2.22 eV along b, 1.15 along c and 1.01 along a, with a root mean square of 1.56. On their own k-mesh, these sums have 0.66 states per eV and atom at the Fermi level.", "The resistivity times λ is 24.4 × 10⁻¹⁶ Ω m² along b, 65.8 along c and 82.7 along a, with a harmonic mean of 44.0."]}, "run_times": {"this_property": ["r²SCAN single point with band energies, 10 runs (24 atoms, 84 k-points): from 34 s (bands at 32 k-points) to 3.1 min (bands at 320 k-points) on 16 vCPUs (Intel Xeon), summing to 19 min.", "BoltzTraP2, band interpolation and Boltzmann transport, 5 runs (24 atoms, 15 bands): from 3 s (32 irreducible k-points) to 11 s (1,092 irreducible k-points) on 4 vCPUs (AMD EPYC), summing to 23 s.", "Together these used 5.2 vCPU-hours."]}}